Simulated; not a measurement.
{"formula": "CaNiAl9", "space_group": "P6_3/mmc", "property": "orbital make-up of the electronic states", "method": {"name": "r²SCAN, with Löwdin's projections of the states", "program": "our DFT code", "known_error": "In our tests on 61 crystals, our DFT code and VASP agreed within 0.05 eV on a centre and 1 point on a share nine times in ten, but another choice of orbitals often changes a share by 10 to 60% of itself, and typically moves a centre by 0.1 eV, or by 0.3 for an early metal's d and 0.7 for a metal's p."}, "notes": ["Our DFT code projects the states on free atoms' orbitals, made orthogonal by Löwdin's method, and our own script averages over energy, so counts and shares are approximate.", "A shell's centre is the mean energy of the middle 80% of its filled states, over all its element's atoms, and its marks are the means around their 10% and 90% points. Its count includes its share of the bonds, so a formally empty shell has one too.", "Energies are from the Fermi level, and states are counted down to −12 eV, or −17 for Al 3p. A shell may have gaps between its marks, so its centre is a mean and needn't be a level. Weight in a distant band can pull a mark far out, and the centre too.", "Densities of states are of both spins, and are converged to about 5%, except beside narrow peaks and in dips. Those at the Fermi level are averaged over about 0.1 eV, so beside a steep edge they take in its tail.", "The rest of the states lies in shells that aren't named, such as most elements' outer s, or in no orbital, as between the atoms. Most metals' empty p shells aren't projected on, so their neighbours' counts and shares take in part of that weight.", "The empty d shell of Ca is projected on for the shares, and not for the counts.", "The d shell of Ca is wide enough to take in part of the neighbours' states, so its weight at the Fermi level can be too high."], "values": {"filled_shells": {"Ni 3d": {"electrons_per_atom": 8.9, "centre_eV": -3.08, "lower_mark_eV": -4.3, "upper_mark_eV": -1.9}, "Al 3p": {"electrons_per_atom": 2.2, "centre_eV": -3.93, "lower_mark_eV": -8.3, "upper_mark_eV": -0.9}}, "states_at_the_fermi_level_per_eV_per_atom": 0.29, "mean_states_per_eV_per_atom_in_ranges_from_the_fermi_level": {"−1.5 to 0 eV": 0.33, "−0.3 to 0 eV": 0.31, "0 to 0.3 eV": 0.32, "0 to 1.5 eV": 0.39}, "shares_at_the_fermi_level_percent": {"Al 3p": 55, "Ca 3d": 8, "Ni 3d": 7, "the rest": 30}, "states_at_the_fermi_level_per_eV_per_atom_of_its_element": {"Ca 3d": 0.26, "Ni 3d": 0.23, "Al 3p": 0.19}}, "structure": {"cell": {"a": 7.516, "c": 7.907}, "sites": [["Ca", "2b", 0, 0, 0.25], ["Ni", "2c", "1/3", "2/3", 0.25], ["Al", "6h", 0.5229, 0.0458, 0.25], ["Al", "12k", 0.2088, 0.4176, 0.0163]], "relaxed_in": "r²SCAN", "starting_structure": "a calculated one from the Materials Project"}, "ground_state": {"method": "r²SCAN", "program": "our DFT code", "energy_above_hull_meV_per_atom": 2, "magnetic_order": "none"}, "notes_on_the_results": {"notes": ["Within 1.5 eV of the Fermi level the density of states, per eV and atom and averaged over about 0.1 eV, is highest (0.55) at +0.65 eV. Within 1.5 eV of the Fermi level it is lowest (0.27) at +1.15 eV."]}, "run_times": {"this_property": ["Our DFT code, r²SCAN single point with density of states, 2 runs (22 atoms, 180 k-points, 900-point k-mesh for the density of states): 10 to 23 s each on 16 vCPUs (AMD EPYC).", "Of these, the runs added for the analysis of the shells used 6.1 vCPU-minutes.", "Of these, the runs added for the analysis of the Fermi level used 2.7 vCPU-minutes."]}}